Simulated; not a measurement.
{"formula": "VWCr", "space_group": "I4mm", "property": "optical response and colour of a metal", "method": {"name": "r²SCAN", "program": "dft", "known_error": "In our tests on 21 metals, its reflectance near 633 nm missed the measured one by 4 percentage points in the median, but by 19 to 28 in copper, TiN and AuAl₂, and in an earlier test by 38 in VN."}, "notes": ["The spectrum is that of independent particles, without local fields or spin–orbit coupling. The free electrons' damping isn't calculated, but taken as 0.1 eV. The transitions between bands are smeared by 0.1 eV, and their lifetimes, which would smooth peaks and dips, are left out.", "A reflectance is a flat surface's at normal incidence, and the colour is that of its mirror reflection in daylight. They and ε are means over polarisations. The film is free-standing and has that mean ε, and the sunlight is AM1.5G. The sphere is far smaller than the wavelength, and a value for a range is a mean over photon energy. The dip is the lowest clear local minimum from 390 to 750 nm, and its place is only rough.", "The lowest plasmon is taken as the first energy at which ε₁ rises through zero with an ε₂ under 2, or under 5 if that zero is sharp. The strongest peak of energy loss can lie far higher. Over 8 eV ε₁ often grazes zero, so the plasmon can be many eV wide, and another zero could have counted. Its energy hasn't been tested against measurement.", "The remaining notes are on the crystal's structure and ground state.", "r²SCAN puts the magnetic metals Cr, Fe and Co too low in energy beside many of their compounds, so one that has been made can seem unstable, most of all where that element is among its competing phases."], "values": {"unscreened_plasma_energy_of_free_electrons_eV": 6.22, "least_unscreened_plasma_energy_over_polarisations_eV": 5.76, "polarisation_of_plasmon_and_onset": "across c", "lowest_plasmon_eV": 12.96, "interband_onset_eV": null, "reflectance_percent": {"450 nm": 59, "550 nm": 58, "633 nm": 57, "650 nm": 57}, "permittivity_at_633_nm": {"ε1": 3.6, "ε2": 28}, "dip_in_reflectance": {"wavelength_nm": 610, "reflectance_percent": 57}, "interband_ε2": {"0.5 eV": 60, "0.75 eV": 54, "1 eV": 43, "1.25 eV": 37, "1.5 eV": 30, "2 eV": 27, "3 eV": 22, "5 eV": 18}, "colour_CIELAB": {"L*": 81, "a*": -2, "b*": -1, "C*": 2}, "sunlight_absorbed_by_an_opaque_piece_percent": 36, "daylight_through_a_10_nm_film_percent": 14, "width_of_hyperbolic_range_eV": 0.0, "absorption_of_a_small_sphere_in_water_um2_per_um3": {"400 to 700 nm": 9.5, "700 to 1350 nm": 4.1}, "mean_interband_ε2_from_800_to_2500_nm": 45}, "structure": {"cell": {"a": 2.993, "c": 9.007}, "sites": [["V", "2a", 0, 0, 0], ["W", "2a", 0, 0, 0.3229], ["Cr", "2a", 0, 0, 0.6581]], "relaxed_in": "r²SCAN", "starting_structure": "a calculated one from the Alexandria database"}, "ground_state": {"method": "r²SCAN", "program": "dft", "energy_above_hull_meV_per_atom": 73, "magnetic_order": "none"}, "notes_on_the_results": {"notes": ["The free electrons' plasma energy is 6.22 eV (6.4 across c and 5.8 along c). The plasmon is given for light polarised across c, where the crystal conducts best. That polarisation's ε₁ first rises through zero at 1.71 eV, but with an ε₂ of 27 that is too damped to count as a plasmon. The lowest zero that is sharp, or has little loss, is the plasmon at 12.96 eV.", "For light polarised across c, the ε₂ of the transitions between bands is already over 1 at 0.3 eV, the lowest energy that is looked at, so no onset is given. A clear window, in which it stays under 1 just above the plasmon, is looked for only where the plasmon lies under 5 eV.", "The absorption of a small sphere of it in water has no strong, clear peak between 0.5 and 5 eV, but rises to 26 μm² per μm³ by 5 eV. The sphere's plasmon needs ε₁ near −3.5 and a small ε₂.", "From 3.70 eV to 4.12 eV, ε₁ is negative for one polarisation and positive for another, and that is the widest of several such stretches. But to count as hyperbolic it has to be larger in size than ε₂ in both, and no such range is 0.05 eV wide. Within that stretch it comes nearest at 4.04 eV, where ε is 0.89 + 21i across c and −2.7 + 21i along c."]}, "run_times": {"this_property": ["r²SCAN single point with independent-particle optics (3 atoms, 1,600 k-points, 800-point k-mesh for the optics, 51 bands, k·p interpolation between the k-points): 41 s on 4 vCPUs (AMD EPYC)."]}}